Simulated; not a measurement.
{"formula": "Cs3Bi2I6Cl3", "space_group": "P-3m1", "property": "an insulator's optical gap, which is its quasiparticle gap less the exciton's binding", "method": {"name": "G₀W₀ with the Bethe–Salpeter equation, starting from the crystal as relaxed in r²SCAN+rVV10", "program": "dft", "as_run": ["Optical gap by G₀W₀ and the Bethe–Salpeter equation, in the DFT code, from r²SCAN's states on its structure from r²SCAN+rVV10. Spin–orbit coupling, phonons and the ions' screening are left out."], "by_quantity": ["optical gap: G₀W₀ and the Bethe–Salpeter equation, for the lowest exciton, which may be dark or indirect"], "in_general": "The lowest singlet exciton's binding energy is taken off G₀W₀'s gap from r²SCAN, which copper can make 1 eV too low. Spin–orbit coupling, phonons and the ions' screening are left out. The result missed 45 measured optical gaps above 3 eV by 0.4 eV on average, against HSE06's 0.8. It was 0.3 eV too high in d⁰ and f⁰ oxides under 5 eV, probably partly because our basis is incomplete, and averaged 0.3 too low above 5 eV. The DFT code calculates the quasiparticle levels and solves the equation. Our own scripts extrapolate both in k-points and basis, subtract the binding from the gap, and use the Wannier–Mott formula for an exciton that is too wide.", "caveats": ["No parameter was fitted to measurement, but r²SCAN is G₀W₀'s usual start here because it came nearest to measured gaps in tests, which may have included this crystal."]}, "notes": ["Optical gap by G₀W₀ and the Bethe–Salpeter equation, in the DFT code, from r²SCAN's states on its structure from r²SCAN+rVV10. Spin–orbit coupling, phonons and the ions' screening are left out."], "structure": {"cell": {"a": 8.231, "c": 9.941}, "sites": [["Cs", "1a", 0, 0, 0], ["Cs", "2d", "1/3", "2/3", 0.3148], ["Bi", "2d", "1/3", "2/3", 0.8353], ["I", "6i", 0.163, 0.837, 0.67], ["Cl", "3e", 0.5, 0, 0]], "relaxed_in": "r²SCAN+rVV10", "starting_structure": "a calculated one, made by putting other elements into a structure from the Materials Project or the Crystallography Open Database and relaxing it with the learned potential PET-OMat"}, "values": {"optical_gap_by_G₀W₀_and_the_Bethe–Salpeter_equation_in_eV": 3.19, "energy_of_the_lowest_direct_exciton_by_G₀W₀_and_the_Bethe–Salpeter_equation_in_eV": 3.27, "excess_of_the_least_direct_gap_over_the_band_gap_by_G₀W₀_before_the_exciton_in_eV": 0.08, "binding_energy_of_the_exciton_that_the_optical_gap_counts_in_eV": 0.25, "band_gap_by_G₀W₀_before_the_exciton_in_eV": 3.44, "is_found_to_have_a_dark_or_weak_lowest_exciton_with_no_bright_line_within_0.4_eV_(counted_as_no_if_its_brightness_isn't_calculated)": false}, "notes_on_the_results": {"notes": ["Band gap by G₀W₀: 3.44 eV, indirect, from a point near k = (0.18, 0.01, 0) to Γ. At their nearest, the two edges' k-points lie 0.17 Å⁻¹ apart. The least direct gap is 3.52 eV, at Γ. Here k is in the reciprocal axes of the conventional cell.", "On r²SCAN's bands, all moved by one shift, the equation binds the lowest singlet exciton by 0.26 eV below the least direct gap, with an electronic permittivity of 3.87 in the random-phase approximation, after numerical corrections to the 0.26 and 0.24 eV that meshes of 135 and 294 k-points give. G₀W₀'s own levels, by a run on a coarse mesh, hardly change that.", "The lowest singlet is bright.", "Optical gap: 3.19 eV, with a numerical error of about 0.10 eV. The binding energy is taken off the band gap, which lies a little under the least direct one.", "Spin–orbit coupling narrows r²SCAN's gap by 0.72 eV, which isn't included."], "on_the_method": {"uncertainty_of_the_calculation": {"optical gap": "0.1 eV"}}}, "run_times": {"this_calculation": ["G₀W₀@r²SCAN quasiparticle energies with their ground state, 2 runs (14 atoms): 34 s (2×2×2 k-mesh, 1,414 bands, 100 eV screening cutoff) and 55 s (1 k-point, 2,905 bands, 165 eV screening cutoff) on 16 vCPUs.", "G₀W₀@r²SCAN quasiparticle energies with their ground state, 2 runs (14 atoms): 37 s (18 k-points, 1,414 bands, 100 eV screening cutoff) and 1.9 min (1 k-point, 5,650 bands, 260 eV screening cutoff) on 60 vCPUs (AMD EPYC).", "G₀W₀@r²SCAN quasiparticle energies with their ground state, 2 runs (14 atoms, 1 k-point): 14 s (1,414 bands, 100 eV screening cutoff) and 54 s (1,523 bands, 105 eV screening cutoff) on 4 vCPUs (AMD EPYC).", "r²SCAN+rVV10 single point with band energies (14 atoms, 18 k-points, bands at 4 k-points): 8 s on 4 vCPUs (AMD EPYC).", "r²SCAN single point, 2 runs (14 atoms): 7 s (18 k-points) and 14 s (100 k-points) on 4 vCPUs (AMD EPYC).", "r²SCAN single point with band energies, 2 runs (14 atoms): 12 s (100 k-points, bands at 53 k-points) and 16 s (18 k-points, bands at 50 k-points) on 16 vCPUs.", "r²SCAN single point with band energies, 4 runs (14 atoms): from 7 s (18 k-points, bands at 1 k-point) to 15 s (100 k-points, bands at 6 k-points) on 4 vCPUs (AMD EPYC), summing to 50 s.", "r²SCAN DFPT permittivity and Born charges with their ground state (14 atoms, 4×4×4 k-mesh, 384-point k-mesh for the field's response in a reduced basis): 13 min on 16 vCPUs (Intel Xeon).", "BSE@r²SCAN singlet and triplet excitons with their ground state and RPA screening, 5 runs (14 atoms): from 62 s (18 k-points, 14 valence and 4 conduction bands, 468 empty bands in the screening, 50 eV screening cutoff) to 5.5 min (4×4×4 k-mesh, 14 valence and 4 conduction bands, 468 empty bands in the screening, 50 eV screening cutoff) on 16 vCPUs, summing to 16 min.", "BSE@r²SCAN singlet and triplet excitons with their ground state and RPA screening, 2 runs (14 atoms, 14 valence and 4 conduction bands, 468 empty bands in the screening, 50 eV screening cutoff): 40 min (135 k-points) and 2.0 h (294 k-points) on 60 vCPUs (AMD EPYC).", "BSE@G₀W₀@r²SCAN singlet exciton with its quasiparticle energies and ground state (14 atoms, 18 k-points, 14 valence and 4 conduction bands, 1,324 empty bands in the screening, 100 eV screening cutoff): 8.4 min on 16 vCPUs (AMD EPYC).", "r²SCAN+SOC single point with band energies (14 atoms, 18 k-points, with a search for the band edges over many further k-points): 19 s on 16 vCPUs (AMD EPYC).", "Together these used 172 vCPU-hours."]}}